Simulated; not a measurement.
{"film": "amorphous In–Ga–Zn oxide (In:Ga:Zn = 1:1:2)", "defect": "an oxygen vacancy", "series": "Oxygen vacancies in amorphous In–Ga–Zn oxide (In:Ga:Zn = 1:1:2), from site to site", "method": "Plane-wave PAW DFT in our DFT code, at the one k-point (¼, ¼, ¼) and at the film's own fixed lattice. r²SCAN found the structures, with the middle of a smooth cutoff at 330 eV in the searches and then at 540 eV. HSE06, DD-PBE0 and HISS are single points at those structures, at 510 eV. DD-PBE0 has 1/ε∞ = 0.28 of exact exchange, by the film's calculated ε∞, and HISS is a double range-separated hybrid. An even number of electrons was relaxed without spin, and then tested for a lower magnetic state in r²SCAN, but in the hybrids only at saddles with a narrow gap. \"HSE06, relaxed\" is no single point, but has each structure converged again in HSE06. At each charge DFT relaxed starting structures about the site, and for a full shell that stayed there a learned potential proposed more. The lowest form at the site was taken, which needn't be the lowest in the cell. Where hops were searched, it then settled, step by step, into any lower minimum that it reaches with its electrons kept, either over less than 0.2 eV or, if that minimum is no hop away, by a way no higher than its lowest hop. Values are for the settled form unless they say otherwise. A vacancy lies at that O site of the perfect film which is left over when all O are matched to those by the least movement, so it can move while trapped electrons stay on some of the same metals. An ionised one often settles at another site, and its main level then includes that move. Annealing, which wasn't done, would let an ionised one find lower sites and the glass close up further about it, and so raise its levels. A formation energy has the Fermi level at the conduction edge, counts O from ½O₂ and H from ½H₂ at rest, and has Kumagai and Oba's correction for a charge's images. A level (q/q′) is the Fermi level at which those charges tie. Levels are counted from the same method's conduction edge in the perfect cell, with its atoms at rest, so a negative one is in the gap and a positive one in the band. That edge is at Γ, from a 2×2×2 mesh. Electrons that spread over more than a quarter of the atoms are the band's, and give no value. Atoms' shares and charges, lengths and harmonic wavenumbers are r²SCAN's. A free energy adds the ideal gas and three modes for each atom that comes or goes, and no other change in the film's vibrations or edges. To see whether the glass itself had relaxed, each full shell's form was undone, with any missing O put back in the best of up to 25 holes. A form one hop away wasn't, and may include such a gain. It's the end of one of the lowest few hops, and others may end lower. In, Ga and Zn count as bonded to O within 2.65, 2.35 and 2.5 Å, and to H within 2.45, 2.2 and 2.25. A bond to O is broken or made if it passes that by 0.15 Å on both sides. Coordinates are in Å from the O, the vacant site, the H or the middle of two H.", "film's_making": "The film is modelled by 8 cubic, periodic and stoichiometric cells of 162 atoms, with no surface and no hydrogen of their own. A learned potential cooled each from a melt, at 30 K/ps from 1,900 to 700 K, at no pressure. Most compositions were cooled more slowly, but those like this one then tend to crystallise. r²SCAN relaxed the cells to zero pressure, though a cube keeps a shear stress of about 1 GPa, and aged them: it put a vacancy (neutral, and +2) or a proton at each O, or a hydride beside each metal atom, relaxed, undid that and relaxed again, and kept any form that was over 0.04 eV lower with no O–O or metal–metal bond. A wider search can still find lower ones. A sputtered or ALD film isn't made so, and its structure may differ.", "known_errors": "At 34 sites r²SCAN's search was repeated with twice the effort and another seed. Of their 60 forms, 49 kept their energy within 0.05 eV. Seven came out lower, by up to 0.4 eV (about 30% of r²SCAN's gap), and four higher, by up to 0.75. Forms in five compositions were relaxed again in cells eight times as large, in r²SCAN at the lower cutoff and with no new search. Some bare vacancies then gave their electrons to the band, and fell by 0.4 to 1.5 eV (30% of r²SCAN's gap or more), so the small cell can hold forms that a film wouldn't. They were all three neutral ones whose filled level lay within 0.3 eV of the conduction edge, three of 13 from there to 0.7, and seven of nine at +1 within 0.6, but none of 13 deeper forms. With electrons kept at the defect, 39 levels moved by 0.05 eV (root mean square; 4% of that gap), and 81 formation energies by 0.06, but 20 others, in which more than five atoms move over 0.5 Å, by 0.18 (15%). At the same structures, 16 r²SCAN levels differed in VASP by 0.04 eV, and 40 formation energies by 0.07 (root mean squares; 3 and 5% of the gap). From each method's conduction edge, 29 levels lay on average 0.57 eV higher in r²SCAN than in the RPA with G₀W₀'s edge, and 0.40 higher in HSE06 (19 and 14% of G₀W₀'s gap). DD-PBE0's and HISS's differed from the RPA's by 2 and 5% of it (root mean squares), though their gaps are 17% wider. Where the ionised vacancy barely stays at its site, how far it settles depends on the search. ", "lab_check": "We found no measured thermodynamic level or formation energy of this defect in an amorphous film, so those and their trends with composition are unchecked. In crystalline ZnO, each method makes the vacancy deep, with no stable +1 charge, as is observed. Its filled level's depth there was 32% (1.0 eV) less than its absorption peak's energy in HSE06, which misses our bar of 0.8 eV, and 9 to 11% less in DD-PBE0 and HISS. With no bar set, 53 neutral vacancies' filled levels in amorphous InGaZnO₄ were compared with the mean optical depths of states in two sorts of transistor, which were put down to vacancies only by comparison with DFT. On average HSE06's were 17 and 31% too shallow, DD-PBE0's 36 and 13% too deep, and HISS's within 15%. HSE06's gap of amorphous InGaZnO₄ is 21% under measured ones, and DD-PBE0's and HISS's are 8 to 9% over.", "cell": {"atoms": "In18 Ga18 Zn36 O90", "side_Å": 12.83, "film's_density_g/cm³": 5.67}, "site": "cell 5, site 81 (InGaZn2), an O that was chosen at random, apart from its cell's others", "that_O_in_the_perfect_film": {"its_metals_(and_how_many_O_each_has)": "Zn at 1.94 Å (4 O), Zn at 2.00 Å (4 O), In at 2.12 Å (5 O), Ga at 2.14 Å (5 O)", "Bader_charge_e": -1.28, "electron's_potential_energy_over_the_mean_at_O_eV": -0.39, "atoms_within_3.5_Å_xyz": "O 0.00 0.00 0.00; Zn -0.58 -1.82 -0.34; Zn -1.70 0.74 -0.75; In 1.73 0.58 -1.07; Ga 0.33 1.36 1.62; O 1.16 2.35 0.23; O 0.64 -0.07 2.82; O -1.25 2.27 1.37; O -1.10 -2.47 1.54; O -1.09 2.47 -1.69; O 0.58 -2.71 -1.60; O 1.05 0.76 -3.01; O -3.26 0.50 0.32; Zn -1.16 -1.22 2.99"}, "cell's_gap_eV": {"r²SCAN": 1.43, "HSE06": 2.56, "DD-PBE0": 3.55, "HISS": 3.47, "HSE06, relaxed": 2.6}, "calculated_static_permittivity_in_the_correction": 11.5, "charges": [{"charge": "+2", "starting_structures": "30, of which 4 went to another place or bonding", "has_settled_at_another_O_site": {"its_metals_(and_how_many_O_each_has)": "Zn at 1.93 Å (4 O), Zn at 1.95 Å (4 O), Zn at 2.02 Å (4 O), Zn at 2.10 Å (5 O)", "Bader_charge_e": -1.3, "electron's_potential_energy_over_the_mean_at_O_eV": 0.4}, "from_the_chosen_site_Å": 3.19, "film's_change": {"furthest_move": "O by 3.30 Å", "move_over_0.5_Å": "6 O and 4 Zn", "bonds_broken": "2 In–O and 6 Zn–O", "bonds_made": "2 In–O, 2 Ga–O and 6 Zn–O"}, "atoms_within_3.5_Å_xyz": "Zn 1.65 -0.14 0.88; O 1.57 -0.16 -1.31; Zn -1.12 1.03 1.64; Zn 0.06 -0.12 -2.37; O 0.56 0.16 2.49; O -2.56 0.19 0.60; O -0.74 -1.82 -1.81; Zn 0.31 -2.66 -0.20; Zn -2.43 -1.09 -1.03; O 2.09 -1.96 0.62; O -0.37 -2.35 1.72; O 2.47 1.59 0.59; O -0.57 2.82 1.58; Ga -0.79 -1.16 3.14", "formation_energy_eV": {"r²SCAN": 3.22, "HSE06": 3.5, "DD-PBE0": 4.42, "HISS": 4.7, "HSE06, relaxed": 3.54}, "of_which_the_images'_correction_in_r²SCAN_eV": 0.44, "formation_energy_at_the_chosen_site,_before_it_settles_eV": {"r²SCAN": 4.24, "HSE06": 4.57, "DD-PBE0": 5.46, "HISS": 5.6, "HSE06, relaxed": 4.59}}, {"charge": "+1", "starting_structures": "3", "trapped_electrons": {"of_the_highest_filled_level": "Zn with 3 O has 18% (and gains 0.29 e), Zn with 3 O has 17% (and gains 0.26 e)", "closest_of_those_metals": "Zn–Zn at 2.56 Å, against 2.83 in the perfect film"}, "film's_change": {"furthest_move": "O by 0.96 Å", "move_over_0.5_Å": "2 O", "bonds_broken": "1 Zn–O", "bonds_made": "1 In–O and 1 Zn–O"}, "trapped_electrons'_Kohn–Sham_level_eV": {"r²SCAN": -0.52, "HSE06": -1.08, "DD-PBE0": -1.96, "HISS": -1.61, "HSE06, relaxed": -1.06}, "formation_energy_eV": {"r²SCAN": 4.23, "HSE06": 4.36, "DD-PBE0": 4.86, "HISS": 5.15, "HSE06, relaxed": 4.38}, "of_which_the_images'_correction_in_r²SCAN_eV": 0.13}, {"charge": "0", "starting_structures": "35", "trapped_electrons": {"of_the_highest_filled_level": "Zn with 3 O has 14% (and gains 0.45 e), In with 4 O has 13% (and gains 0.47 e), Zn with 3 O has 10% (and gains 0.28 e)", "closest_of_those_metals": "Zn–Zn at 2.49 Å, against 2.83 in the perfect film"}, "film's_change": {"furthest_move": "Ga by 0.35 Å"}, "atoms_within_3.5_Å_xyz": "Zn -0.52 -1.62 -0.51; In 1.50 0.34 -1.04; Zn -1.63 0.59 -0.83; O 1.08 2.20 0.25; Ga 0.41 1.59 1.86; O 0.67 0.01 2.81; O -1.05 -2.35 1.42; O -1.23 2.29 1.44; O -1.08 2.38 -1.68; O -3.20 0.55 0.26; O 0.57 -2.78 -1.62; O 1.12 0.75 -3.06; Zn -1.16 -1.19 2.94", "trapped_electrons'_Kohn–Sham_level_eV": {"r²SCAN": -1.06, "HSE06": -1.77, "DD-PBE0": -2.67, "HISS": -2.35, "HSE06, relaxed": -1.76}, "formation_energy_eV": {"r²SCAN": 3.58, "HSE06": 3.4, "DD-PBE0": 3.46, "HISS": 3.77, "HSE06, relaxed": 3.39}}], "level_(+2/0)_from_the_conduction_edge_eV": {"r²SCAN": 0.18, "HSE06": -0.05, "DD-PBE0": -0.48, "HISS": -0.46, "HSE06, relaxed": -0.07}, "stable_charge_at_the_conduction_edge,_before_any_hop": {"r²SCAN": "+2", "HSE06": "0", "DD-PBE0": "0", "HISS": "0", "HSE06, relaxed": "0"}, "those_methods_agree_on_it": false, "levels_with_every_charge_at_the_chosen_site_eV": {"(+2/0)": {"r²SCAN": -0.33, "HSE06": -0.58, "DD-PBE0": -1.0, "HISS": -0.91, "HSE06, relaxed": -0.6}, "(+2/+1)": {"r²SCAN": -0.01, "HSE06": -0.2, "DD-PBE0": -0.6, "HISS": -0.45, "HSE06, relaxed": -0.22}, "(+1/0)": {"r²SCAN": -0.65, "HSE06": -0.96, "DD-PBE0": -1.4, "HISS": -1.38, "HSE06, relaxed": -0.98}}, "correlation_energy_U_there,_the_second_electron's_level_less_the_first's_eV": {"r²SCAN": -0.64, "HSE06": -0.76, "DD-PBE0": -0.8, "HISS": -0.93, "HSE06, relaxed": -0.77}, "notes": ["At charge +1, in r²SCAN, the highest filled level lies over the conduction edge or within 0.6 eV of it, so in a larger cell the band may take its electrons."], "note_on_the_runs": "A run of rough relaxations has up to four, with the time of all and the steps of the longest.", "run_times": ["rough r²SCAN relaxations of a search, in our DFT code, 36 runs (161 to 162 atoms): 52 to 666 s each on 8 vCPUs (AMD EPYC, Intel Xeon).", "relaxations with a learned potential, and not DFT, 2 runs (161 atoms): 6 to 11 s each on one shared H100.", "r²SCAN relaxation and single point, in our DFT code, 6 runs (161 to 162 atoms): 201 to 331 s each on 8 vCPUs (AMD EPYC, Intel Xeon).", "single points in HSE06, DD-PBE0, HISS, with the search for lower states, in our DFT code, 5 runs (161 to 162 atoms): 36 to 137 s each on one H200.", "HSE06 relaxation and single point, in our DFT code, 5 runs (161 to 162 atoms): 18 to 60 s each on one H200.", "the molecule O₂ in each method, in our DFT code (2 atoms): 54 s on one H200.", "r²SCAN force constants by finite differences, in our DFT code (162 atoms): 296 s on 8 vCPUs (Intel Xeon).", "single points in r²SCAN, HSE06, DD-PBE0, HISS, with the search for lower states, in our DFT code (162 atoms): 134 s on one H200.", "single points in HSE06, with the search for lower states, in our DFT code (162 atoms): 33 s on one H200."]}